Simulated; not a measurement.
{"formula": "Cs2ThAt6", "space_group": "Fm-3m", "property": "spin–orbit splittings at the band edges", "method": {"name": "r²SCAN with spin–orbit coupling", "program": "dft", "known_error": "In our tests on 11 semiconductors with no atom heavier than tellurium, r²SCAN's split-off energies were typically 5% under the measured ones (in Carrier and Wei, arXiv:cond-mat/0403409), while its gaps are usually too narrow, and its spin splittings have had only one test against measurement (Sakano et al., arXiv:1205.3005)."}, "notes": ["The bands, and so the gap, were made self-consistent with spin–orbit coupling, with no atom moved.", "The crystal has an inversion, which with time reversal keeps every level twofold, so no band's spins are split.", "The remaining notes are on the crystal's structure and ground state.", "Nearly all the compounds of At from which the hull is built are copies of like elements' compounds, so a missing competing phase is likelier than usual.", "Spin–orbit coupling, left out unless a result names it, is strong in At. In our r²SCAN tests it raised four astatides' formation energies by 0.2 eV per At atom, lowered KAtF₄'s by as much, and narrowed the astatides' gaps by up to 0.9 eV.", "The gap in r²SCAN+rVV10 is typically 20 to 30% too narrow, by our tests.", "With spin–orbit coupling a gap in r²SCAN+rVV10 is usually too narrow, so it needn't be nearer the real one than the gap without."], "caution": "Some of these results are doubtful; see the notes after them.", "structure": {"cell": {"a": 12.225}, "sites": [["Cs", "8c", 0.25, 0.25, 0.25], ["Th", "4a", 0, 0, 0], ["At", "24e", 0.2577, 0, 0]], "relaxed_in": "r²SCAN+rVV10", "starting_structure": "a guess, made by putting other elements into another crystal's structure, with its cell estimated from like compounds, by learned potentials and a fit to DFT's volumes"}, "values": {"r²SCAN_gap_without_the_coupling_eV": 3.01, "r²SCAN_gap_with_the_coupling_eV": 2.4, "valence_top_at": "Γ", "conduction_bottom_at": "Γ", "valence_spin_splitting_meV": 0, "valence_spin_splitting_coefficient_α_eV_Å": 0, "conduction_spin_splitting_meV": 0, "conduction_spin_splitting_coefficient_α_eV_Å": 0}, "ground_state": {"method": "r²SCAN+rVV10", "program": "dft", "energy_above_hull_meV_per_atom": 0, "magnetic_order": "none"}, "notes_on_the_results": {"notes": ["Without the coupling, the valence edge at Γ is a threefold level. With it, the second pair of levels there lies under 1 meV lower than the first, and the third 100 meV lower. The closest fit to one threefold level has a split-off energy of 100 meV. That doesn't count as a value, since without the coupling another level lies 340 meV lower, and the coupling here may be strong enough to mingle the two.", "Without the coupling, the conduction edge at Γ is a threefold level. With it, the second pair of levels there lies under 1 meV higher than the first, and the third 173 meV higher. The closest fit to one threefold level has a split-off energy of 173 meV, with the reverse of the coupling's sign in p orbitals. That doesn't count as a value, since without the coupling another level lies only 45 meV beyond it, and may be among those pairs."]}, "run_times": {"this_property": ["r²SCAN single point, 2 runs (9 atoms): 12 s (3×3×3 k-mesh) and 26 s (5×5×5 k-mesh) on 4 vCPUs (Intel Xeon).", "r²SCAN single point with band energies, 2 runs (9 atoms, 3×3×3 k-mesh): 17 s (bands at 2 k-points) and 36 s (bands at 22 k-points) on 4 vCPUs (Intel Xeon).", "r²SCAN+SOC single point with band energies (9 atoms, 3×3×3 k-mesh, with a search for the band edges over many further k-points): 2.6 min on 16 vCPUs (Intel Xeon).", "Together these used 48 vCPU-minutes."]}}